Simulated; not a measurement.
{"formula": "K2PdF6", "space_group": "P-3m1", "property": "Raman spectrum", "method": {"name": "harmonic modes at Γ, from force constants, Born charges and Raman tensors by perturbation theory in r²SCAN, with Placzek's formula for a powder's areas at 532 nm and 300 K, off resonance", "program": "The DFT code, with our own scripts for the modes, their symmetries and their areas", "known_error": "In our tests on 40 insulators, half of 110 measured Raman lines were met within 1.4%, and nine in ten within 7%; the line of largest area was the one that is measured strongest in 8 of 10 crystals (whose spectra we took from memory), and no efficiency was set against a measured one."}, "notes": ["Strongest means of largest area. Widths aren't calculated, and a narrow line may stand taller.", "Only a few kinds of bond are examined in naming a mode's motion, so it may also stretch others.", "The remaining notes are on the crystal's structure and ground state.", "In our tests on compounds of Rh, Ir, Pd, Pt or Au with oxygen or a halogen, the gap in r²SCAN was typically 30 to 50% narrower than HSE06's, which may itself be too wide."], "caution": "Some of these results are doubtful; see the notes after them.", "values": {"lines_allowed_by_symmetry": 7, "strongest_line_cm-1": 567, "strongest_line_percent_of_area": 41, "strongest_line_efficiency_1e-9_per_cm_per_sr": 200, "total_efficiency_1e-9_per_cm_per_sr": 480, "lines": [{"frequency_cm-1": 91, "symmetry": "Eg", "area_percent_of_strongest": 11, "kinetic_energy_and_motion": "F 99%; turns PdF₆ groups"}, {"frequency_cm-1": 108, "symmetry": "A1g", "area_percent_of_strongest": 3, "kinetic_energy_and_motion": "K 100%"}, {"frequency_cm-1": 129, "symmetry": "Eg", "area_percent_of_strongest": 4, "kinetic_energy_and_motion": "K 99%"}, {"frequency_cm-1": 232, "symmetry": "Eg", "area_percent_of_strongest": 55, "kinetic_energy_and_motion": "F 100%; bends PdF₆ groups"}, {"frequency_cm-1": 248, "symmetry": "A1g", "area_percent_of_strongest": 27, "kinetic_energy_and_motion": "F 100%; bends PdF₆ groups"}, {"frequency_cm-1": 538, "symmetry": "Eg", "area_percent_of_strongest": 44, "kinetic_energy_and_motion": "F 100%; stretches Pd–F antisymmetrically"}, {"frequency_cm-1": 567, "symmetry": "A1g", "area_percent_of_strongest": 100, "kinetic_energy_and_motion": "F 100%; stretches Pd–F symmetrically"}], "optical_modes_by_where_symmetry_allows_them": {"Raman": "3A1g + 4Eg", "infrared": "3A2u + 4Eu", "neither Raman nor infrared": "A1u + A2g"}, "mean_electronic_permittivity": 2.45}, "structure": {"cell": {"a": 5.709, "c": 4.616}, "sites": [["K", "2d", "1/3", "2/3", 0.2835], ["Pd", "1a", 0, 0, 0], ["F", "6i", 0.1627, 0.8373, 0.7736]], "relaxed_in": "r²SCAN", "starting_structure": "a calculated one from the Materials Project"}, "ground_state": {"method": "r²SCAN", "program": "dft", "energy_above_hull_meV_per_atom": 0, "magnetic_order": "none"}, "notes_on_the_results": {"notes": ["In the vibration at 567 cm⁻¹, with the largest move of an atom taken as 0.1 Å, the first-order changes of length include +0.10 Å for Pd–F (1.92 Å long) and −0.10 to 0.00 Å for K–F (2.82 to 2.90 Å long, and changing most at 2.82).", "With a least direct gap of only 2.62 eV in r²SCAN, the Raman strengths are rough, and in our test a gap of 1.2 eV gave ZnO the wrong strongest line. They grow fast as a gap narrows, so any error in the gap shows in them, and a laser of 2.33 eV that is near the real gap, or above it, gives other strengths, by resonance.", "A separate calculation of its harmonic spectrum, by frozen waves, found no imaginary mode at its own wavevectors.", "The remaining notes are on the crystal's structure and ground state.", "Learned potentials relaxed some other structures of this formula and put them higher, and DFT didn't calculate them, so one may still be lower."]}, "run_times": {"this_property": ["r²SCAN DFPT Γ-point phonons, permittivity and Born charges with their ground state (9 atoms, 150 k-points, further k-points of its own for the field's response): 18 s on 16 vCPUs (AMD EPYC).", "r²SCAN DFPT Raman tensors and χ⁽²⁾ with their ground state (9 atoms, 80 k-points, further k-points of its own for the field's response): 38 s on 16 vCPUs (Intel Xeon).", "Together these used 15 vCPU-minutes."]}}